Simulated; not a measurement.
{"formula": "ScAlO3", "space_group": "Pnma", "property": "dielectric response", "method": {"name": "r²SCAN perturbation theory, at 0 K", "program": "dft", "known_error": "In our tests against measurements, in r²SCAN, electronic permittivities under 5, in transition metals' compounds, were typically 10% off (4 crystals), and static ones under 20 were 4% off (85, mostly measured at room temperature)."}, "notes": ["The indices and the reflectance, at normal incidence, hold well below the gap and above the vibrations, and the polarisability is by Clausius and Mossotti's relation. A single permittivity is a mean over directions, and the single index and the reflectance follow from the mean electronic permittivity. The principal indices are listed lowest first, and the birefringence is their spread.", "Tensors have x along a and y in the plane of a and b, and a Born tensor is that of the atom at its site's listed position, with a row for each direction of the field. An element's sites are numbered in the structure's order.", "The listed frequencies are harmonic, at Γ and transverse, with each degenerate set given once. Stability away from Γ wasn't calculated.", "The remaining notes are on the crystal's structure and ground state.", "The gap in r²SCAN is typically 20 to 30% too narrow, by our tests."], "values": {"static_permittivity": 18.2, "electronic_permittivity": 4.11, "ionic_permittivity": 14.1, "refractive_index": 2.03, "principal_refractive_indices": [1.993, 2.038, 2.051], "birefringence": 0.058, "reflectance_below_the_gap": 0.115, "electronic_polarisability_Å3_per_formula_unit": 5.64, "static_permittivity_tensor": [[15.9, 0, 0], [0, 20.0, 0], [0, 0, 18.8]], "electronic_permittivity_tensor": [[4.15, 0, 0], [0, 3.97, 0], [0, 0, 4.21]], "born_charges_e": [{"site": "Sc", "mean": 3.83, "tensor": [[3.96, 0, -0.14], [0, 3.49, 0], [0.23, 0, 4.03]]}, {"site": "Al", "mean": 2.98, "tensor": [[3.01, -0.08, 0.33], [0.03, 2.99, 0.26], [0.05, -0.13, 2.94]]}, {"site": "O1", "mean": -2.3, "tensor": [[-2.17, 0, -0.46], [0, -2.2, 0], [-0.52, 0, -2.53]]}, {"site": "O2", "mean": -2.25, "tensor": [[-2.4, 0.11, -0.02], [0.14, -2.14, -0.11], [-0.07, -0.13, -2.22]]}], "infrared_active_frequencies_cm-1": [206, 214, 236, 267, 289, 313, 352, 402, 409, 423, 426, 460, 462, 464, 486, 507, 512, 553, 590, 627, 631, 632, 653, 696, 698], "permittivity_that_each_adds": [3.1, 0.23, 0.33, 3.05, 0.62, 1.95, 0.0, 0.17, 0.04, 0.07, 0.7, 0.84, 0.68, 0.33, 0.56, 0.17, 0.95, 0.02, 0.12, 0.0, 0.06, 0.01, 0.06, 0.01, 0.04], "other_optical_frequencies_cm-1": [151, 213, 220, 225, 234, 242, 249, 318, 326, 347, 353, 357, 385, 386, 404, 415, 425, 473, 475, 484, 493, 499, 503, 556, 583, 584, 587, 625, 664, 691, 717, 728], "highest_polar_longitudinal_frequency_cm-1": 811}, "structure": {"cell": {"a": 5.223, "b": 7.211, "c": 4.928}, "sites": [["Sc", "4c", 0.0695, 0.25, 0.4783], ["Al", "4a", 0, 0, 0], ["O", "4c", 0.4555, 0.25, 0.6208], ["O", "8d", 0.1948, 0.5617, 0.6916]], "relaxed_in": "r²SCAN", "starting_structure": "a measured one from the Crystallography Open Database"}, "ground_state": {"method": "r²SCAN", "program": "dft", "energy_above_hull_meV_per_atom": 14, "magnetic_order": "none"}, "notes_on_the_results": {"notes": ["Of the 14.1 that the ions add to the mean permittivity, 3.10 comes from the vibration at 206 cm⁻¹ (kinetic energy 67% O, 23% Sc and 10% Al), 3.05 from that at 267 cm⁻¹ (48% Sc and 45% O) and 1.95 from that at 313 cm⁻¹ (47% Sc, 40% O and 13% Al). The polar vibrations' mean frequency, weighted by what each adds and taken over inverse squares, is 283 cm⁻¹.", "The lowest optical vibration's kinetic energy is 47% Sc, 41% O and 12% Al, and the highest one's 100% O.", "The structure's symmetry forbids piezoelectricity."]}, "run_times": {"this_property": ["r²SCAN DFPT Γ-point phonons, permittivity and Born charges with their ground state (20 atoms, 72 k-points): 5.1 min on 16 vCPUs (Intel Xeon)."]}}